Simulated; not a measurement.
{"formula": "MnZnAl2", "space_group": "I4/mmm", "property": "altermagnetism and spin splitting", "method": {"name": "r²SCAN", "program": "dft", "known_error": "Its classing of a given order agreed with a second analysis for all 137 antiferromagnets in our tests, so it is as sure as the calculated order and structure."}, "notes": ["The remaining notes are on the crystal's structure and ground state.", "r²SCAN can give a metal moments that are too large, or that the real one lacks, and can choose the wrong order."], "values": {"is_altermagnet": false, "largest_spin_moment_within_a_sphere_μB": 3.04}, "structure": {"cell": {"a": 3.814, "c": 7.769}, "sites": [["Mn", "2a", 0, 0, 0], ["Zn", "2b", 0, 0, 0.5], ["Al", "4d", 0, 0.5, 0.25]], "relaxed_in": "r²SCAN", "starting_structure": "a calculated one from the Alexandria database"}, "ground_state": {"method": "r²SCAN", "program": "dft", "energy_above_hull_meV_per_atom": 0, "magnetic_order": "antiferromagnetic"}, "notes_on_the_results": {"notes": ["In the calculated order, spins are parallel out to 3.81 Å, and opposed in all of the Mn–Mn pairs at 4.73 Å and in none at 5.39 Å. The real crystal's pattern can be another.", "It isn't an altermagnet, since a translation takes one spin's atoms to the other's, which makes the two spins' bands the same at every k-point. None of the orders that were searched is one."]}}